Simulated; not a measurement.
{"formula": "Ba2Mg6AgGa", "space_group": "R-3m", "property": "orbital make-up of the electronic states", "method": {"name": "r²SCAN, with Löwdin's projections of the states", "program": "our DFT code", "known_error": "In our tests on 61 crystals, our DFT code and VASP agreed within 0.05 eV on a centre and 1 point on a share nine times in ten, but another choice of orbitals often changes a share by 10 to 60% of itself, and typically moves a centre by 0.1 eV, or by 0.3 for an early metal's d and 0.7 for a metal's p."}, "notes": ["Our DFT code projects the states on free atoms' orbitals, made orthogonal by Löwdin's method, and our own script averages over energy, so counts and shares are approximate.", "A shell's centre is the mean energy of the middle 80% of its filled states, over all its element's atoms, and its marks are the means around their 10% and 90% points. Its count includes its share of the bonds, so a formally empty shell has one too.", "Energies are from the Fermi level, and states are counted down to −12 eV, or −17 for Ba 5p, Ga 4s and Ga 4p. A shell may have gaps between its marks, so its centre is a mean and needn't be a level. Weight in a distant band can pull a mark far out, and the centre too.", "Densities of states are of both spins, and are converged to about 5%, except beside narrow peaks and in dips. Those at the Fermi level are averaged over about 0.1 eV, so beside a steep edge they take in its tail.", "The empty d shell of Ba is projected on for the shares, and not for the counts.", "The d shell of Ba is wide enough to take in part of the neighbours' states, so its weight at the Fermi level can be too high.", "These states are calculated without spin–orbit coupling, which would split Ba 5p."], "caution": "Some of these results are doubtful; see the notes after them.", "values": {"filled_shells": {"Ba 5p": {"electrons_per_atom": 6.0, "centre_eV": -14.4, "lower_mark_eV": -14.5, "upper_mark_eV": -14.3}, "Ag 4d": {"electrons_per_atom": 9.9, "centre_eV": -5.59, "lower_mark_eV": -5.8, "upper_mark_eV": -5.2}, "Ga 4s": {"electrons_per_atom": 1.7, "centre_eV": -6.23, "lower_mark_eV": -7.2, "upper_mark_eV": -2.2}, "Ga 4p": {"electrons_per_atom": 4.0, "centre_eV": -1.94, "lower_mark_eV": -4.0, "upper_mark_eV": -0.5}}, "states_at_the_fermi_level_per_eV_per_atom": 0.47, "mean_states_per_eV_per_atom_in_ranges_from_the_fermi_level": {"−1.5 to 0 eV": 0.47, "−0.3 to 0 eV": 0.48, "0 to 0.3 eV": 0.37, "0 to 1.5 eV": 0.53}, "shares_at_the_fermi_level_percent": {"Ba 5d": 40, "Ga 4p": 7, "Ag 4d": 1, "the rest": 52}, "states_at_the_fermi_level_per_eV_per_atom_of_its_element": {"Ba 5d": 0.93, "Ag 4d": 0.026, "Ga 4s": 0.02, "Ga 4p": 0.35}}, "structure": {"cell": {"a": 7.288, "c": 18.984}, "sites": [["Ba", "6c", 0, 0, 0.2122], ["Mg", "18h", 0.1402, 0.8598, 0.6126], ["Ag", "3a", 0, 0, 0], ["Ga", "3b", 0, 0, 0.5]], "relaxed_in": "r²SCAN", "starting_structure": "a calculated one from the Alexandria database"}, "ground_state": {"method": "r²SCAN", "program": "our DFT code", "energy_above_hull_meV_per_atom": 68, "magnetic_order": "none"}, "notes_on_the_results": {"notes": ["Within 1.5 eV of the Fermi level the density of states, per eV and atom and averaged over about 0.1 eV, is highest (0.80) at the upper end of that range. Within 1.5 eV of the Fermi level it is lowest (0.31) at +0.20 eV.", "The rest of the states lies in shells that aren't named, such as most elements' outer s, or in no orbital, as between the atoms. At the Fermi level it is so large that the named shells are a poor description. Most metals' empty p shells aren't projected on, so their neighbours' counts and shares take in part of that weight."]}, "run_times": {"this_property": ["Our DFT code, r²SCAN single point with density of states, 2 runs (10 atoms, 6×6×6 k-mesh, 11×11×11 k-mesh for the density of states): 20 to 28 s each on 16 vCPUs (Intel Xeon).", "Of these, the runs added for the analysis of the shells (methods run: r²SCAN) used 5.3 vCPU-minutes.", "Of these, the runs added for the analysis of the Fermi level (methods run: r²SCAN) used 7.5 vCPU-minutes.", "A calculation may also rest on runs that weren't added for it."]}}